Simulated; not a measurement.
{"formula": "CaAuCd", "space_group": "Pnma", "property": "relaxed structure and formation energy", "method": {"name": "r²SCAN", "program": "dft", "known_error": "On alloys and other crystals with few anions or none in our tests, it missed measured formation enthalpies by 0.05 eV per atom and volumes by 1.5% on average. Its competing phases and elements may have used one too. Put on one zero, their energies agreed within 0.13 meV per atom in nine of ten, but about one magnetic run in fifty ended in another state."}, "notes": ["A learned potential took the relaxation's first steps, and DFT finished it. No distortion of lower symmetry was looked for, except any that an order of spins or orbitals brings, so the crystal may be unstable against one.", "The values with spin–orbit coupling rest on a further run, with no atom moved. All the others leave it out.", "The hull is built from a list of measured and predicted phases of these elements, in the same method. Most of those were relaxed by a learned potential and then loosely by DFT, which in a few left the potential's cell as it was.", "In our tests the cohesive energies of 22 transition metals missed by 0.4 eV per atom on average, and a compound carries its elements' errors in proportion.", "The states at the Fermi level are averaged over about 0.1 eV.", "The formation energy is relative to fcc Ca, fcc Au and hcp Cd.", "Our list of phases has no other structure of this formula, so none was compared."], "structure": {"cell": {"a": 7.369, "b": 4.352, "c": 8.802}, "sites": [["Ca", "4c", 0.0424, 0.25, 0.1809], ["Au", "4c", 0.251, 0.25, 0.8704], ["Cd", "4c", 0.1412, 0.25, 0.5599]], "relaxed_in": "r²SCAN", "before_relaxation": {"source": "a calculated one from the Materials Project", "space_group": "Pnma", "cell": {"a": 7.479, "b": 4.252, "c": 8.918}, "sites": [["Ca", "4c", 0.0459, 0.25, 0.1812], ["Au", "4c", 0.2477, 0.25, 0.8695], ["Cd", "4c", 0.1378, 0.25, 0.562]]}}, "values": {"formation_energy_eV_per_atom": -0.674, "energy_above_hull_meV_per_atom": 0, "cohesive_energy_eV_per_atom": 2.87, "band_gap_eV": 0.0, "states_at_fermi_level_per_eV_per_atom": 0.42, "unenhanced_sommerfeld_coefficient_mJ_per_K2_per_mol_of_atoms": 0.98, "density_g_per_cm3": 8.22, "volume_Å3_per_atom": 23.52, "magnetic_order": "none", "formation_energy_with_spin_orbit_eV_per_atom": -0.681, "band_gap_with_spin_orbit_eV": 0.0, "states_at_fermi_level_with_spin_orbit_per_eV_per_atom": 0.42, "dimensions_of_bonding": 3, "is_polar": false, "nearest_neighbours_Å": {"Au–Cd": 2.85, "Ca–Au": 3.1}, "neighbours": {"Ca": "5 Au (2 at 3.10 and 3 at 3.14 Å) and 6 Cd at 3.36 to 3.64 Å", "Au": "4 Cd (3 at 2.85 and 1 at 2.94 Å) and 5 Ca (2 at 3.10 and 3 at 3.14 Å)", "Cd": "4 Au (3 at 2.85 and 1 at 2.94 Å), 2 Cd at 3.19 Å and 6 Ca at 3.36 to 3.64 Å [distorted cuboctahedron]"}, "shortest_distances_of_other_pairs_Å": {"Ca–Ca": 3.88}, "lowest_mixture_of_other_formulas": [{"formula": "Ca2Au2Cd", "space_group": "P4/mbm", "share_of_atoms": 0.556, "formation_energy_eV_per_atom": -0.724, "structure_is_from": "Alexandria"}, {"formula": "CaAuCd2", "space_group": "Cmcm", "share_of_atoms": 0.444, "formation_energy_eV_per_atom": -0.524, "structure_is_from": "OQMD"}], "energy_above_that_mixture_meV_per_atom": -38}, "notes_on_the_results": {"notes": ["The relaxed crystal is itself among the listed phases, one from the Materials Project, and the Materials Project or the COD lists a sample in its space group.", "No lower state came from starting with parallel spins."]}, "run_times": {"relaxation_and_ground_state": ["r²SCAN single point, 4 runs (12 atoms): from 16 s (108 k-points, light settings) to 28 s (108 k-points, spin-polarised, light settings) on 4 vCPUs (AMD EPYC), summing to 91 s.", "r²SCAN single point (12 atoms, 320 k-points): 20 s on 16 vCPUs (Intel Xeon).", "r²SCAN relaxation, 2 runs (12 atoms, 5 steps): 15 s (144 k-points) and 25 s (320 k-points) on 16 vCPUs (AMD EPYC).", "r²SCAN single point with band energies (12 atoms, 168 k-points, bands at 170 k-points): 22 s on 16 vCPUs (AMD EPYC).", "r²SCAN single point with density of states (12 atoms, 72 k-points, 576-point k-mesh for the density of states): 18 s on 16 vCPUs (AMD EPYC).", "r²SCAN+SOC single point with density of states (12 atoms, 72 k-points, 576-point k-mesh for the density of states): 75 s on 16 vCPUs (AMD EPYC).", "Together these used 53 vCPU-minutes."]}}